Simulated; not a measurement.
{"formula": "C20H10F2N2O2", "space_group": "P-1", "property": "point defect", "of": {"defect": "F vacancy"}, "method": {"name": "r²SCAN+rVV10 supercell at one k-point, searched from several starting structures in PBEsol, corrected for its size, and set against HSE06's band edges", "program": "VASP 6.6.1, with our DFT code for the band edges and the permittivity, and pydefect 0.10.1 for the correction", "known_error": "Seven anion vacancies' levels were 0.6 eV from measured ones on average; formation energies were 0.5 eV off for Schottky and Frenkel pairs, nearly all in halides, and a like calculation of neutral oxygen vacancies was 0.8 eV off."}, "notes": ["Charges from +3 to −1 were calculated, in a supercell of 108 atoms whose images lie 9.4 Å apart. There, at one mean-value k-point, away from Γ, VASP relaxed nine defect structures with PBEsol, and then, with r²SCAN+rVV10, the best at each charge that the defect held. A relaxation stops, often at its first step in the second functional, once it is predicted to gain under 4 meV more in the first or 8 meV in the second, and that gain is counted. One that runs out of steps may have up to 50 meV left. The size correction (after Kumagai and Oba) uses a static permittivity of 2.7 to 4.6 by axis.", "The remaining notes are on the crystal's structure and ground state.", "In a crystal of molecules, the gap in r²SCAN+rVV10 was typically 35 to 45% narrower than by G₀W₀ in our tests."], "caution": "Some of these results are doubtful; see the notes after them.", "structure": {"cell": {"a": 6.849, "b": 7.443, "c": 8.296, "alpha": 108.5, "beta": 93.32, "gamma": 111.17}, "sites": [["C", "2i", 0.0596, 0.1546, 0.4293], ["C", "2i", 0.1539, 0.9564, 0.5742], ["C", "2i", 0.2147, 0.1098, 0.5039], ["C", "2i", 0.2203, 0.8485, 0.0526], ["C", "2i", 0.2322, 0.9234, 0.9203], ["C", "2i", 0.2595, 0.5975, 0.1671], ["C", "2i", 0.262, 0.6718, 0.029], ["C", "2i", 0.2844, 0.8288, 0.7645], ["C", "2i", 0.3116, 0.5728, 0.873], ["C", "2i", 0.3233, 0.6523, 0.7423], ["H", "2i", 0.106, 0.2756, 0.3756], ["H", "2i", 0.1834, 0.9278, 0.1728], ["H", "2i", 0.3405, 0.4346, 0.8548], ["H", "2i", 0.3829, 0.1936, 0.5095], ["H", "2i", 0.3623, 0.5795, 0.6207], ["O", "2i", 0.316, 0.9148, 0.6409], ["N", "2i", 0.263, 0.5391, 0.2805], ["F", "2i", 0.2003, 0.0967, 0.9431]], "relaxed_in": "r²SCAN+rVV10", "starting_structure": "a measured one from the Crystallography Open Database"}, "values": {"stable_charges": null, "transition_levels": null, "formation_energy_with_fermi_level_at_valence_band_top_eV": null, "formation_energy_with_fermi_level_in_mid_gap_eV": null}, "ground_state": {"method": "r²SCAN+rVV10", "program": "our DFT code", "energy_above_hull_meV_per_atom": 369, "magnetic_order": "none"}, "notes_on_the_results": {"notes": ["The band edges are HSE06's, by our DFT code, 3.8 eV apart. Aligned by the mean electrostatic potential, HSE06's valence-band top lies 0.42 eV below r²SCAN+rVV10's, and its conduction-band bottom 0.39 eV above r²SCAN+rVV10's, whose gap is 2.95 eV with the supercell's settings. Unless it is said below, a deep level stays put while those edges move, so its depth changes by that edge's shift.", "The defect's levels aren't settled, since at a charge of +3 the whole cell rearranged. Started from the same rearrangement, the perfect supercell gains nothing that matters in PBEsol, so the rearrangement is the defect's own, and reaches too far for this cell.", "The study goes on without counting those runs of the defect, so none of the numbers below is settled. That leaves no calculated state at a charge of +3, though one there may be stable. It may lie far lower, so any formation energy below may be far too high, and any charge beyond those that were calculated is a guess. As the Fermi level rises through the gap, the defect's charge goes from 0 to −1. (0/−1) lies 2.72 eV above the valence-band top and 1.04 eV below the conduction-band bottom.", "At a charge of 0, with one unpaired electron and 72% of the atoms' spin on one C, its nearest C (at first 1.34 Å away) moves about 0.1 Å outwards. At a charge of −1, its nearest C (at first 1.34 Å away) moves about 0.2 Å inwards.", "Formation energy, not settled: 1.39 eV with the Fermi level in mid-gap (1.39 eV at the valence-band top and 0.35 eV at the conduction-band bottom), with a chemical potential, counted from the element at 0 K, of −3.19 eV for F, in equilibrium with elemental C, solid H₂O from the Materials Project, solid NH₄HF₂ from the Materials Project, solid NH₄HCO₃ from the Materials Project and solid NH₄F from our own calculations. By these energies the crystal can't form from F₂, H₂, N₂ and O₂ at 1000 K and 1 bar (−1.09 eV for F, −0.71 eV for H, −1.03 eV for N and −1.10 eV for O), so, of the growths that its competing phases allow, the one that needs the least of those gases is taken, whether or not it is the best. These energies put the crystal 369 meV per atom above its competing phases of other formulas, so it is taken as level with them, which narrows the chemical potentials' range or fixes them.", "At a charge of −1 the defect can capture a hole from the valence-band top, which frees 2.72 eV. Its luminescence isn't settled, since its levels aren't, so these numbers are only for information. The atoms then move, by 2.9 amu^½ Å in mass-weighted distance, and give 0.52 eV to phonons, so the emission peaks at 2.19 eV. Of that relaxation, 0.08 eV is the correction for the cell's size, mostly for the ions' polarisation beyond it. The motion and its forces are only those within the cell. By the forces that set off that motion, the phonons' mean energy is 112 meV, and so the Huang–Rhys factor is 4.7. That makes the band 0.57 eV wide at half its height in the cold, and 0.58 eV at 300 K. The two states' parabolas cross 2.3 eV up, which is the classical barrier to capture without light. Any error in HSE06's gap passes into these energies.", "At a charge of +3 at least one starting structure didn't settle, or rearranged the whole cell, and is left out.", "The remaining notes are on the crystal's structure and ground state.", "Its volume ends 7% smaller than in the measured structure from which it began. The calculation leaves out thermal and zero-point expansion."]}, "run_times": {"this_property": ["Our DFT code, r²SCAN single point, 2 runs (36 atoms): 6 s (36 k-points) and 13 s (120 k-points) on 16 vCPUs (AMD EPYC).", "Our DFT code, r²SCAN single point with band energies, 4 runs (36 atoms): from 9 s (60 k-points, bands at 4 k-points) to 16 s (36 k-points, bands at 106 k-points) on 16 vCPUs, summing to 53 s.", "Our DFT code, HSE06 single point with band energies (36 atoms, 36 k-points, bands at 7 k-points): 2.0 min on 32 vCPUs (Intel Xeon).", "Our DFT code, r²SCAN DFPT Γ-point phonons, permittivity and Born charges with their ground state (36 atoms, 36 k-points, further k-points of its own for the field's response): 62 s on 16 vCPUs (Intel Xeon).", "pydefect, finite-size charge corrections, 10 runs: 2 to 4 s each on 4 vCPUs (AMD EPYC), summing to 28 s.", "Its runs, timed or not, include those on the perfect crystal, and any on an element, but not those behind its hull of competing phases."]}}